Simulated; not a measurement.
{"formula": "Ca2GaAlO5", "space_group": "Ima2", "property": "band gap", "method": {"name": "HSE06, without phonons or spin–orbit coupling, but for the values that name the coupling", "program": "dft"}, "structure": {"cell": {"a": 14.725, "b": 5.388, "c": 5.236}, "sites": [["Ca", "8c", 0.1056, 0.0222, 0], ["Ga", "4b", 0.25, 0.5685, 0.0443], ["Al", "4a", 0, 0, 0.4926], ["O", "4b", 0.25, 0.6117, 0.4026], ["O", "8c", 0.0095, 0.7475, 0.2435], ["O", "8c", 0.1375, 0.0549, 0.4733]], "relaxed_in": "r²SCAN", "starting_structure": "a calculated one from the Open Quantum Materials Database"}, "values": {"band_gap_eV": 4.48, "gap_type": "direct", "valence_top_at": "Γ", "conduction_bottom_at": "Γ", "least_direct_gap_eV": 4.48, "band_gap_with_spin_orbit_eV": 4.48}, "ground_state": {"method": "r²SCAN", "program": "dft", "energy_above_hull_meV_per_atom": 0, "band_gap_eV": 3.44, "magnetic_order": "none"}, "notes_on_the_results": {"notes": ["Spin–orbit coupling doesn't change the gap in r²SCAN on this structure, and so is taken not to change HSE06's."], "on_the_method": {"known_error": "In our tests on crystals other than halides to which it gave 4 to 6 eV, HSE06 missed 14 measured band gaps by 0.4 eV on average, nearly always too narrow, and 28 edges of absorption by as much, either way."}}, "run_times": {"this_property": ["HSE06 single point with band energies (18 atoms, 32 k-points, bands at 2 k-points): 24 s on 16 vCPUs (AMD EPYC).", "r²SCAN+SOC single point with band energies (18 atoms, 72 k-points, with a search for the band edges over many further k-points): 64 s on 16 vCPUs (AMD EPYC).", "Together these used 23 vCPU-minutes.", "Of these, the runs added for a study of the band edges with spin–orbit coupling (methods run: r²SCAN+SOC) used 17 vCPU-minutes.", "A calculation may also rest on runs that weren't added for it."]}}